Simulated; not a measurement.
{"formula": "CaCo2GeAs", "space_group": "I4mm", "property": "altermagnetism and spin splitting", "method": {"name": "r²SCAN", "program": "dft", "known_error": "Its classing of a given order agreed with a second analysis for all 137 antiferromagnets in our tests, so it is as sure as the calculated order and structure."}, "notes": ["In the calculated order, spins are opposed in half of the Co–Co pairs at 2.82 Å and in all at 3.98 Å. The real crystal's pattern can be another.", "The remaining notes are on the crystal's structure and ground state.", "r²SCAN puts the magnetic metals Cr, Fe and Co too low in energy beside many of their compounds, so one that has been made can seem unstable, most of all where that element is among its competing phases.", "r²SCAN can give a metal moments that are too large, or that the real one lacks, and can choose the wrong order."], "caution": "The crystal's structure or ground state is in some doubt; see the notes after the results.", "structure": {"cell": {"a": 3.982, "c": 10.182}, "sites": [["Ca", "2a", 0, 0, 0], ["Co", "4b", 0, 0.5, 0.2485], ["Ge", "2a", 0, 0, 0.3655], ["As", "2a", 0, 0, 0.6324]], "relaxed_in": "r²SCAN", "starting_structure": "a calculated one from the Open Quantum Materials Database"}, "values": {"is_altermagnet": false, "largest_spin_moment_within_a_sphere_μB": 0.87, "best_other_order_less_best_altermagnet_meV_per_magnetic_atom": -63}, "ground_state": {"method": "r²SCAN", "program": "dft", "energy_above_hull_meV_per_atom": 48, "magnetic_order": "antiferromagnetic"}, "notes_on_the_results": {"notes": ["It isn't an altermagnet, since a translation takes one spin's atoms to the other's, which makes the two spins' bands the same at every k-point. Of the orders that were searched, the best altermagnet lies 63 meV per Co higher. That compares the best order of each sort on the structure and k-points of the search's rougher runs, and so leaves out what each gains by relaxing.", "The remaining notes are on the crystal's structure and ground state.", "In its magnetic order, a distortion strains the crystal by up to 1.3%, which is averaged out in the structure that is given."]}}